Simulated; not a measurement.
{"formula": "Rb4P21I", "space_group": "Cmcm", "property": "surface energy and band edges", "of": {"face": "(0 1 0)", "termination": "half a plane of Rb, with P at 0.56 Å beneath it as cut"}, "method": {"name": "r²SCAN+rVV10 on a slab, with HSE06 for the band edges that are marked so", "program": "dft", "known_error": "In our tests on ten faces, ionisation energies were on average 0.4 eV off in HSE06 and 0.8 in r²SCAN, and up to 1.1 and 1.7 too low (MgO), and seven faces' affinities 0.3 and 0.4 eV off on average, and up to 0.9 and 1.2; the surface energy is untested."}, "notes": ["The cut leaves half of one plane on each side, and a face that ends in a whole plane can have very different values.", "The cut breaks 9.3 Rb–P (3.31 to 3.74 Å) and 1.9 Rb–I (3.80 Å) bonds per nm², for the two new faces together.", "The slab is bare and stoichiometric. A learned potential (PET-OMat) chose its cut and starting positions, from which r²SCAN+rVV10 relaxed it, with its middle held. A reconstruction may have been missed.", "The values leave out spin–orbit coupling.", "The remaining notes are on the crystal's structure and ground state.", "The gap in r²SCAN+rVV10 is typically 20 to 30% too narrow, by our tests."], "caution": "Some of these results are doubtful; see the notes after them.", "structure": {"cell": {"a": 22.008, "b": 13.211, "c": 9.796}, "sites": [["Rb", "8e", 0.1204, 0, 0], ["Rb", "8g", 0.0846, 0.3351, 0.25], ["P", "4c", 0, 0.5423, 0.25], ["P", "8f", 0, 0.3512, 0.5858], ["P", "8g", 0.1728, 0.5562, 0.25], ["P", "8g", 0.2202, 0.223, 0.25], ["P", "8g", 0.2301, 0.061, 0.25], ["P", "16h", 0.0743, 0.2427, 0.6345], ["P", "16h", 0.1506, 0.3398, 0.5752], ["P", "16h", 0.2211, 0.2192, 0.5841], ["I", "4c", 0, 0.0906, 0.25]], "relaxed_in": "r²SCAN+rVV10", "starting_structure": "a measured one from the Crystallography Open Database", "slab": {"atoms": 156, "thickness_A": 19.8, "surface_cell": {"a": 9.8, "b": 22.01, "gamma": 90.0}}}, "values": {"surface_energy_J_per_m2": 0.24, "ionisation_energy_eV": 4.27, "electron_affinity_eV": 2.91, "ionisation_energy_hse06_eV": 4.53, "electron_affinity_hse06_eV": 2.63, "gap_at_face_eV": 1.36, "tensile_surface_stress_averaged_over_directions_N_per_m": 0.0, "outer_atoms_move_out_from_slab_middle_A": {"Rb": -0.35}}, "ground_state": {"method": "r²SCAN+rVV10", "program": "dft", "energy_above_hull_meV_per_atom": 0, "magnetic_order": "none"}, "notes_on_the_results": {"notes": ["Another cut of this face, which the learned potential puts about as low or lower, wasn't calculated to the end or failed a check."]}, "run_times": {"this_property": ["The learned potential PET-OMat, first guess at the structure, which DFT may not use (52 atoms): 14 s on 4 vCPUs (AMD EPYC).", "The learned potential PET-OMat, screening and relaxations of candidate slabs, 4 runs: from 2.5 min (at most 128 atoms, 1 face) to 5.7 min (at most 128 atoms, 9 faces) on 16 vCPUs, summing to 18 min.", "r²SCAN+rVV10 relaxation in a fixed cell, 7 runs (cell with vacuum): from 58 s (52 atoms, 4 k-points, 9 steps) to 5.1 min (156 atoms, 9 k-points, 7 steps) on 16 vCPUs (Intel Xeon), summing to 17 min.", "r²SCAN+rVV10 single point, 18 runs: from 19 s (52 atoms, 12 k-points) to 8.0 min (156 atoms, 25 k-points, cell with vacuum) on 16 vCPUs (Intel Xeon), summing to 42 min.", "r²SCAN+rVV10 single point with band energies, 5 runs: from 19 s (52 atoms, 9 k-points, bands at 1 k-point) to 11 min (156 atoms, 25 k-points, bands at 14 k-points, cell with vacuum) on 16 vCPUs (Intel Xeon), summing to 19 min.", "HSE06 single point with band energies (52 atoms, 4 k-points, bands at 1 k-point): 33 s on 32 vCPUs (Intel Xeon).", "HSE06 single point, 3 runs (cell with vacuum): from 70 s (52 atoms, 2 k-points) to 11 min (104 atoms, 4 k-points) on 16 vCPUs (Intel Xeon), summing to 17 min.", "Together these used 31 vCPU-hours.", "These runs were for 5 cuts of its faces together."]}}